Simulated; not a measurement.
{"formula": "Ba5Nb4O15", "space_group": "P-3m1", "property": "relaxed structure and ground state", "method": {"name": "BLYP", "program": "dft", "in_general": "The crystal is relaxed with density functional theory in a plane-wave PAW code, using BLYP, a GGA functional, with spin. DFT starts from a learned potential's guess (PET-MAD or PET-OMat) where that lies near the starting structure, and from the starting structure too where the guess goes far. A few collinear magnetic orders are tried wherever a moment survives, and the relaxation keeps the starting symmetry unless such an order lowers it. All this is at 0 K, for perfectly ordered crystals, without zero-point energy, spin–orbit coupling, a Hubbard U or long-range dispersion forces."}, "structure": {"cell": {"a": 5.916, "c": 12.083}, "sites": [["Ba", "1a", 0, 0, 0], ["Ba", "2d", "1/3", "2/3", 0.208], ["Ba", "2d", "1/3", "2/3", 0.5691], ["Nb", "2c", 0, 0, 0.3151], ["Nb", "2d", "1/3", "2/3", 0.8956], ["O", "3e", 0.5, 0, 0], ["O", "6i", 0.162, 0.838, 0.3853], ["O", "6i", 0.1704, 0.8296, 0.8094]], "relaxed_in": "BLYP", "starting_structure": "a measured one from the Crystallography Open Database", "before_relaxation": {"space_group": "P-3m1", "cell": {"a": 5.795, "c": 11.788}, "sites": [["Ba", "1a", 0, 0, 0], ["Ba", "2d", "1/3", "2/3", 0.2086], ["Ba", "2d", "1/3", "2/3", 0.5728], ["Nb", "2c", 0, 0, 0.3187], ["Nb", "2d", "1/3", "2/3", 0.8959], ["O", "3e", 0.5, 0, 0], ["O", "6i", 0.163, 0.837, 0.3858], ["O", "6i", 0.1707, 0.8293, 0.8065]]}}, "values": {"volume_Å3_per_atom": 15.26, "density_g_per_cm3": 5.89, "formation_energy_eV_per_atom": -3.054, "band_gap_eV": 2.73, "least_direct_gap_eV": 2.73, "magnetic_order": "none"}, "measured": ["Measured at 298 K: a = 5.795 Å and c = 11.788 Å (Hojamberdiev et al., Dalton Transactions, 2016; COD 7039788). The relaxed volume is 6.8% larger. In the measured cell, the relaxed fractional coordinates put every atom within 0.05 Å of its measured place."], "notes_on_the_results": {"notes": ["Relaxed Ba₅Nb₄O₁₅: space group P-3m1, 24 atoms in the primitive cell, 15.26 Å³ per atom, 5.89 g/cm³", "Neighbours: Ba1 and Ba2 have 12 O at 2.77 to 3.04 Å [BaO₁₂ cuboctahedron]. Ba3 has 12 O (3 at 2.83, 6 at 3.01 and 3 at 3.35 Å) [BaO₁₂ anticuboctahedron]. Nb1 has 6 O (3 at 1.86 and 3 at 2.31 Å) [NbO₆ octahedron, uneven bonds, angles 82 to 101°]. Nb2 has 6 O (3 at 1.97 and 3 at 2.12 Å) [NbO₆ octahedron, angles 88 to 95°]. O1 has 2 Nb at 2.12 Å (180° apart) and 4 Ba (2 at 2.96 and 2 at 3.04 Å). O2 has 1 Nb at 1.86 Å and 4 Ba (1 at 2.77, 1 at 2.83 and 2 at 3.01 Å). O3 has 2 Nb at 1.97 and 2.31 Å (171° apart) and 4 Ba (1 at 2.89, 2 at 2.97 and 1 at 3.35 Å). The shortest Ba–Nb distance is 3.64 Å and Ba–Ba 3.80 Å.", "Formation energy: −3.054 eV per atom, from bcc Ba (space group Im-3m), bcc Nb (space group Im-3m) and O₂ molecules.", "Magnetism: no moments survive from a start with parallel spins.", "Band gap (BLYP): 2.73 eV, direct, at Γ."]}, "run_times": {"this_calculation": ["BLYP single point, 2 runs (24 atoms): 8 s (144 k-points) and 12 s (36 k-points, spin-polarised) on 4 vCPUs (AMD EPYC).", "BLYP relaxation (24 atoms, 36 k-points, 9 steps): 55 s on 4 vCPUs (AMD EPYC).", "BLYP single point with band energies (24 atoms, 36 k-points, bands at 46 k-points): 6 s on 16 vCPUs (AMD EPYC).", "BLYP single point with band energies (24 atoms, 36 k-points, bands at 9 k-points): 9 s on 4 vCPUs (AMD EPYC).", "Together these used 7.2 vCPU-minutes."]}}